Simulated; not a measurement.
{"formula": "AcNiGa2", "space_group": "Cmmm", "property": "plasma frequency and Fermi velocity", "method": {"name": "r²SCAN", "program": "The DFT code and BoltzTraP2 26.3.1", "known_error": "In our tests on 28 metals, its plasma frequencies missed the measured ones by 13% in the median and were mostly too high, most of all in the magnets Fe and FeSn, at 1.7 and 2.6 times the measured."}, "notes": ["BoltzTraP2 interpolated the bands from 528 irreducible k-points. The sums over the Fermi surface are at 300 K, without spin–orbit coupling. The plasma frequency is Drude's, unscreened. All electrons are taken to have one mean free path λ, which isn't calculated. Correlations that make electrons heavier are left out."], "caution": "The crystal's structure or ground state is in some doubt; see the notes after the results.", "values": {"plasma_frequency_eV": 3.6, "rms_fermi_velocity_1e5_m_per_s": 3.83, "resistivity_times_mean_free_path_1e-16_ohm_m2": 15.8, "lowest_plasma_frequency_eV": 1.95, "highest_plasma_frequency_eV": 4.19, "resistivity_times_mean_free_path_along_best_axis_1e-16_ohm_m2": 11.9, "resistivity_times_mean_free_path_along_worst_axis_1e-16_ohm_m2": 45.7}, "structure": {"cell": {"a": 4.312, "b": 17.885, "c": 4.382}, "sites": [["Ac", "4i", 0, 0.3585, 0], ["Ni", "4j", 0, 0.0691, 0.5], ["Ga", "2a", 0, 0, 0], ["Ga", "2c", 0.5, 0, 0.5], ["Ga", "4j", 0, 0.2091, 0.5]], "relaxed_in": "r²SCAN", "starting_structure": "a calculated one from the Alexandria database"}, "ground_state": {"method": "r²SCAN", "program": "dft", "energy_above_hull_meV_per_atom": 14, "magnetic_order": "none"}, "notes_on_the_results": {"notes": ["The plasma frequency is 4.19 eV along c, 4.18 along a and 1.95 along b, with a root mean square of 3.60. On their own k-mesh, these sums have 0.71 states per eV and atom at the Fermi level.", "The resistivity times λ is 11.9 × 10⁻¹⁶ Ω m² along c, 12.0 along a and 45.7 along b, with a harmonic mean of 15.8.", "The remaining notes are on the crystal's structure and ground state.", "Learned potentials relaxed some other structures of this formula and put them higher, and DFT didn't calculate them, so one may still be lower."]}, "run_times": {"this_property": ["r²SCAN single point with band energies (8 atoms, 270 k-points, bands at 112 k-points): 47 s on 4 vCPUs (Intel Xeon).", "r²SCAN single point with band energies, 4 runs (8 atoms, 270 k-points): from 24 s (bands at 320 k-points) to 56 s (bands at 528 k-points) on 16 vCPUs (Intel Xeon), summing to 2.7 min.", "BoltzTraP2, band interpolation and Boltzmann transport, 3 runs (8 atoms, 7 bands): from 4 s (112 irreducible k-points) to 7 s (528 irreducible k-points) on 4 vCPUs (AMD EPYC), summing to 16 s.", "Together these used 47 vCPU-minutes."]}}